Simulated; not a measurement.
{"series": "Core levels after adsorption of compounds of Ru on α-cristobalite SiO₂(101) with 4.9 single silanols per nm²", "what_changes": "the ligands", "about": "These values are gathered from the members' own records, and the series may have further members that aren't given here. A pair of members is compared in the methods that have both. The methods disagree on it if two put it in opposite orders, each by more than any stated margin, and it's otherwise too close to tell if one is within that margin. Signs are counted likewise. A percentage is null where the mean size is within the margin. Agreement between methods doesn't show that they're right.", "quantities": [{"quantity": "Ru 3d5/2 binding energy from the clean face's vacuum level, in eV", "methods_and_checks": ["Plane-wave PAW DFT in VASP 6.6.1, as the difference of total energies with and without a core hole, corrected on a surface for the hole's periodic images. Each functional takes the same structure, which r²SCAN+rVV10 in our DFT code relaxed, mostly from a learned potential's proposal. Each element's binding energies are tied to one measured line, so the functionals' agreement on their size shows little, and it's their changes between members that test them. The runs have a frozen core, and on our test molecules r²SCAN's 2p shifts of Al, Si, P and S were on average 6 to 7% larger than all-electron PySCF's, by up to 0.6 eV, and some metals' were off by as large a share or more. A small shift whose initial- and final-state parts nearly cancel can be off by a larger one. A member with unlike atoms of an element gives the sort that its note names. Unless the quantity names an element, that atom can be of another element from one member to the next, as the one that binds comes first. Outside metals each face has its own zero, its vacuum level, so a change of binding energy between faces includes that of their potentials, and spectra wouldn't show it as it stands. Members can differ in their site and coverage, and their own records have the known errors."], "members": [{"member": "RuCp2", "note": "3d5/2 of Ru in RuCp2 (which has no bond to the surface), bonded to 10 C; its sort is unchecked against measurements", "r²SCAN": 285.95, "HSE06": 285.94, "PBEsol": 285.87}, {"member": "RuCpEt(CO)2", "note": "3d5/2 of Ru in RuCpEt(CO)2 (which has no bond to the surface), bonded to 8 C; its sort is unchecked against measurements", "r²SCAN": 287.55, "HSE06": 287.46, "PBEsol": 287.34}, {"member": "Ru(C6H6)(chd)", "note": "3d5/2 of Ru in Ru(C6H6)(chd) (which has no bond to the surface), bonded to 10 C; its sort is unchecked against measurements", "r²SCAN": 285.51, "HSE06": 285.42, "PBEsol": 285.48}, {"member": "Ru(EtCp)(dmpd)", "note": "3d5/2 of Ru in Ru(EtCp)(dmpd) (which has no bond to the surface), bonded to 10 C; its sort is unchecked against measurements", "r²SCAN": 285.99, "HSE06": 286.0, "PBEsol": 285.87}], "agreement": {"margin": 0.1, "all methods": {"on_each_member's_sign": {"agree": 4, "disagree": 0}, "on_each_pair's_order": {"agree": 5, "disagree": 0, "too_close_to_tell": 1}}, "HSE06 against r²SCAN": {"on_each_member's_sign": {"agree": 4, "disagree": 0}, "on_each_pair's_order": {"agree": 5, "disagree": 0, "too_close_to_tell": 1}, "mean_difference": -0.045, "mean_absolute_difference_as_percent_of_the_mean_size": 0.0, "mean_absolute_difference_in_changes_between_members_as_percent_of_their_mean_size": 6.2}, "PBEsol against r²SCAN": {"on_each_member's_sign": {"agree": 4, "disagree": 0}, "on_each_pair's_order": {"agree": 5, "disagree": 0, "too_close_to_tell": 1}, "mean_difference": -0.11, "mean_absolute_difference_as_percent_of_the_mean_size": 0.0, "mean_absolute_difference_in_changes_between_members_as_percent_of_their_mean_size": 9.4}}}, {"quantity": "shift of the named atom's line from the free molecule's, in eV", "methods_and_checks": ["Plane-wave PAW DFT in VASP 6.6.1, as the difference of total energies with and without a core hole, corrected on a surface for the hole's periodic images. Each functional takes the same structure, which r²SCAN+rVV10 in our DFT code relaxed, mostly from a learned potential's proposal. Each element's binding energies are tied to one measured line, so the functionals' agreement on their size shows little, and it's their changes between members that test them. The runs have a frozen core, and on our test molecules r²SCAN's 2p shifts of Al, Si, P and S were on average 6 to 7% larger than all-electron PySCF's, by up to 0.6 eV, and some metals' were off by as large a share or more. A small shift whose initial- and final-state parts nearly cancel can be off by a larger one. A member with unlike atoms of an element gives the sort that its note names. Unless the quantity names an element, that atom can be of another element from one member to the next, as the one that binds comes first. Outside metals each face has its own zero, its vacuum level, so a change of binding energy between faces includes that of their potentials, and spectra wouldn't show it as it stands. Members can differ in their site and coverage, and their own records have the known errors."], "members": [{"member": "RuCp2", "note": "3d5/2 of Ru in RuCp2 (which has no bond to the surface), bonded to 10 C; counted from free RuCp2's Ru bonded to 10 C; its sort is unchecked against measurements", "r²SCAN": 0.18, "HSE06": 0.17, "PBEsol": 0.15}, {"member": "RuCpEt(CO)2", "note": "3d5/2 of Ru in RuCpEt(CO)2 (which has no bond to the surface), bonded to 8 C; counted from free RuCpEt(CO)2's Ru bonded to 8 C; its sort is unchecked against measurements", "r²SCAN": 0.27, "HSE06": 0.27, "PBEsol": 0.26}, {"member": "Ru(C6H6)(chd)", "note": "3d5/2 of Ru in Ru(C6H6)(chd) (which has no bond to the surface), bonded to 10 C; counted from free Ru(C6H6)(chd)'s Ru bonded to 10 C; its sort is unchecked against measurements", "r²SCAN": 0.17, "HSE06": 0.15, "PBEsol": 0.14}, {"member": "Ru(EtCp)(dmpd)", "note": "3d5/2 of Ru in Ru(EtCp)(dmpd) (which has no bond to the surface), bonded to 10 C; counted from free Ru(EtCp)(dmpd)'s Ru bonded to 10 C; its sort is unchecked against measurements", "r²SCAN": 0.38, "HSE06": 0.38, "PBEsol": 0.34}], "agreement": {"margin": 0.1, "all methods": {"on_each_member's_sign": {"agree": 4, "disagree": 0}, "on_each_pair's_order": {"agree": 2, "disagree": 0, "too_close_to_tell": 4}}, "HSE06 against r²SCAN": {"on_each_member's_sign": {"agree": 4, "disagree": 0}, "on_each_pair's_order": {"agree": 3, "disagree": 0, "too_close_to_tell": 3}, "mean_difference": -0.0075, "mean_absolute_difference_as_percent_of_the_mean_size": 3.0, "mean_absolute_difference_in_changes_between_members_as_percent_of_their_mean_size": 9.7}, "PBEsol against r²SCAN": {"on_each_member's_sign": {"agree": 4, "disagree": 0}, "on_each_pair's_order": {"agree": 2, "disagree": 0, "too_close_to_tell": 4}, "mean_difference": -0.0275, "mean_absolute_difference_as_percent_of_the_mean_size": 11.0, "mean_absolute_difference_in_changes_between_members_as_percent_of_their_mean_size": 12.5}}}, {"quantity": "C 1s binding energy from the clean face's vacuum level, in eV", "methods_and_checks": ["Plane-wave PAW DFT in VASP 6.6.1, as the difference of total energies with and without a core hole, corrected on a surface for the hole's periodic images. Each functional takes the same structure, which r²SCAN+rVV10 in our DFT code relaxed, mostly from a learned potential's proposal. Each element's binding energies are tied to one measured line, so the functionals' agreement on their size shows little, and it's their changes between members that test them. The runs have a frozen core, and on our test molecules r²SCAN's 2p shifts of Al, Si, P and S were on average 6 to 7% larger than all-electron PySCF's, by up to 0.6 eV, and some metals' were off by as large a share or more. A small shift whose initial- and final-state parts nearly cancel can be off by a larger one. A member with unlike atoms of an element gives the sort that its note names. Unless the quantity names an element, that atom can be of another element from one member to the next, as the one that binds comes first. Outside metals each face has its own zero, its vacuum level, so a change of binding energy between faces includes that of their potentials, and spectra wouldn't show it as it stands. Members can differ in their site and coverage, and their own records have the known errors."], "members": [{"member": "RuCp2", "note": "1s of C in RuCp2 (which has no bond to the surface), bonded to H, 2 C and Ru; its sort is unchecked against measurements", "r²SCAN": 290.22, "HSE06": 290.29, "PBEsol": 290.32}, {"member": "RuCpEt(CO)2", "note": "1s of C in RuCpEt(CO)2 (which has no bond to the surface), bonded to H, 2 C and Ru; its sort is unchecked against measurements", "r²SCAN": 290.73, "HSE06": 290.77, "PBEsol": 290.83}, {"member": "Ru(C6H6)(chd)", "note": "1s of C in Ru(C6H6)(chd) (which has no bond to the surface), bonded to H, 2 C and Ru; the mean of 4 at 289.36 and 6 at 290.39 in r²SCAN; its sort is unchecked against measurements", "r²SCAN": 289.98, "HSE06": 290.05, "PBEsol": 290.08}, {"member": "Ru(EtCp)(dmpd)", "note": "1s of C in Ru(EtCp)(dmpd) (which has no bond to the surface), bonded to 2 H, C and Ru; its sort is unchecked against measurements", "r²SCAN": 289.14, "HSE06": 289.18, "PBEsol": 289.24}], "agreement": {"margin": 0.1, "all methods": {"on_each_member's_sign": {"agree": 4, "disagree": 0}, "on_each_pair's_order": {"agree": 6, "disagree": 0}}, "HSE06 against r²SCAN": {"on_each_member's_sign": {"agree": 4, "disagree": 0}, "on_each_pair's_order": {"agree": 6, "disagree": 0}, "mean_difference": 0.055, "mean_absolute_difference_as_percent_of_the_mean_size": 0.0, "mean_absolute_difference_in_changes_between_members_as_percent_of_their_mean_size": 2.4}, "PBEsol against r²SCAN": {"on_each_member's_sign": {"agree": 4, "disagree": 0}, "on_each_pair's_order": {"agree": 6, "disagree": 0}, "mean_difference": 0.1, "mean_absolute_difference_as_percent_of_the_mean_size": 0.0, "mean_absolute_difference_in_changes_between_members_as_percent_of_their_mean_size": 0.0}}}]}